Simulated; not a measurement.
{"formula": "Zr8In", "space_group": "I4/mmm", "property": "electric field gradients and quadrupole couplings", "method": {"name": "r²SCAN", "program": "dft", "known_error": "In our tests on 74 crystals, 83 quadrupole couplings of various elements lay typically 10% from the measured ones, and within 25% four times in five, though small ones can be far off."}, "notes": ["The gradients are for atoms at rest. Vzz is the tensor's principal value of largest size. A coupling is the size of eQVzz/h, for the isotope's tabulated quadrupole moment Q (Stone, IAEA, INDC(NDS)-0833, 2021). A site's number counts its element's sites in the structure's order.", "Spin–orbit coupling is left out, which can move the gradients at and beside In. In our tests it moved some heavy elements' by next to nothing, and Bi's in Bi₂Se₃ by over half."], "caution": "Some of these results are doubtful; see the notes after them.", "values": {"sites": {"Zr1": {"Vzz_1e21_V_per_m2": -2.71, "asymmetry": 0.54, "isotope": "91Zr", "quadrupole_coupling_size_MHz": 11.5, "highest_NQR_line_MHz": 3.29}, "Zr2": {"Vzz_1e21_V_per_m2": -1.53, "asymmetry": 0.22, "isotope": "91Zr", "quadrupole_coupling_size_MHz": 6.53, "highest_NQR_line_MHz": 1.94}, "In": {"Vzz_1e21_V_per_m2": -3.06, "asymmetry": 0.0, "Vzz_axis": "along c", "isotope": "115In", "quadrupole_coupling_size_MHz": 57.2, "highest_NQR_line_MHz": 9.53}}}, "structure": {"cell": {"a": 9.755, "c": 4.351}, "sites": [["Zr", "8h", 0.3339, 0.3339, 0], ["Zr", "8i", 0.3334, 0, 0], ["In", "2a", 0, 0, 0]], "relaxed_in": "r²SCAN", "starting_structure": "a calculated one from the Alexandria database"}, "ground_state": {"method": "r²SCAN", "program": "dft", "energy_above_hull_meV_per_atom": 37, "magnetic_order": "none"}, "notes_on_the_results": {"notes": ["By Löwdin's projections, In's p orbital along the axis of Vzz holds 0.94 electrons, and the two across it 0.91 each on average. These counts move charge from anions to cations, so they compare only between sites with like neighbours, and to about 0.03 electron. In our tests an imbalance of under 0.2 electron followed the gradient poorly.", "At Zr1 and Zr2, a coarser mesh of k-points may change the gradient by up to a quarter, or by 0.04 × 10²¹ V/m² where it is small."]}, "run_times": {"this_property": ["r²SCAN single point with electric field gradients, 2 runs (9 atoms): 8 s (1,029 k-points) and 13 s (2,187 k-points) on 16 vCPUs (AMD EPYC).", "r²SCAN single point (9 atoms, 648 k-points): 27 s on 4 vCPUs (AMD EPYC).", "Together these used 7.4 vCPU-minutes."]}}